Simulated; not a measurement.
{"film": "Mo", "face": "Mo(110)", "precursor": "Mo(CH2CHCH2)4", "co_reactants": ["CH3OH"], "about": "A calculated cycle of thermal atomic layer deposition (ALD), in growth on one face of the film itself, so it says nothing of nucleation on another material. Its values are calculated, and use a measurement only where they say so. The precursor and the process may never have been tried, and volatility wasn't calculated. * marks an adsorbed species, (g) a gas and (s) a solid. Formulas show which atoms are joined, and no multiple bonds.", "caveat": "In rev-vdW-DF2's tests of this slab with Cl, CO and an adatom, a finer k-mesh than the energies' moved an energy of adsorption by up to 0.03 eV (1.5%), a wider cell (where the site was the same) by 0.02 eV (0.8%), and more held layers by 0.02 eV (0.9%), where the percentages are of those energies' mean size.", "series": ["Thermal ALD on Mo(110) with CH3OH, in which the metal's precursor changes", "Thermal ALD on Mo(110) from Mo(CH2CHCH2)4, in which the co-reactant changes", "Thermal ALD from Mo(CH2CHCH2)4 and CH3OH, in which the film or its face changes"], "conditions": "Mo(CH2CHCH2)4 at 10 Pa for 2 s, then CH3OH at 100 Pa for 10 s, each followed by 5 s in vacuum.", "method": {"slab": "The slab was cut from the crystal at rev-vdW-DF2's lattice (a = 3.149 Å), and is 6.7 Å thick, with its lowest 50% of atoms held.", "dft": "Plane-wave PAW DFT in our DFT code. Each adsorbed fragment and each step was calculated alone on a slab about 11 to 14 Å wide. Learned potentials proposed poses and paths, and rev-vdW-DF2 gave the structures and the adsorbates' harmonic vibrations. r²SCAN+rVV10, optB88-vdW and RPBE are single points on those. optB88-vdW is close kin to rev-vdW-DF2, so their agreement shows little. RPBE has no dispersion, and can leave a molecule unbound on those structures, which acts as a false barrier to its landing, so its kinetics means little for bulky precursors.", "network": "The steps were listed by rule: the loss of each ligand, the scissions of small fragments, chosen transfers of H and of ligands, and the ways to volatile products. A step outside that list may be faster. A metal complex or silane that any of our cycles doses is taken only in the pose in which it lands, even where a step makes it on the face. Some have a form that is lower by 0.2 to about 2 eV, so such a step can be far too slow. A larger ligand breaks down only by the one or two routes that a rough search with the learned potential PET-MAD found easiest, and takes H in one order. That choice matters: for one Ru precursor, adding other cycles' carbon fragments cut the growth 7 to 600 times, and the precursor's own deposition thousands of times.", "rates": "Harmonic transition-state theory, on the adsorbates' own modes less a saddle's lowest, with those under 50 cm⁻¹ raised to that, and ideal gases with their full entropy. There's no tunnelling, and equivalent paths count once. Diffusion and a molecule's landing in its adsorbed state are assumed to have no barrier. An atom joins or leaves a solid, with no barrier, as a bare adatom. On a flat face a lone one usually lies well above the solid, so the last ligand may leave more easily at a real step or island. A metal atom can also do so with one of the face's O, as at a kink, and in a further run with one halogen. Either can give etching, which may or may not be real. Where DFT's layers of a compound film's own elements, or of Al or Zn, gather into islands, atoms also pass straight between those and the solids, which can speed etching as well as growth, though a step's values are a lone adatom's. Other atoms first have to leave theirs.", "simulation": "Our own mean-field rate equations, with 15 sites a nm² and nothing fitted to measurements, ran from the clean face for up to 100 cycles. Residues can go on building up for thousands, so even a growth that isn't marked as still changing may later fall, or stop. By-products never return, one with a metal, Si or B but no C or H leaves no faster than its vapour pressure in that functional allows (where it isn't also a reactant, and the calculated solids and 100 Pa of O2 can make it up; RPBE's is often many powers of ten above the others', and can give false etching), and the face keeps its structure. In a cycle, residues stay on top and block the face, and a solid that their chemical potentials favour is only noted. The precursor was also run by itself, on the steps that all its cycles on this face share, and once more with its metal's carbides, nitrides, oxides and phosphides free to grow and one atomic layer of the film within reach. Any carbon of its own can also become graphite, with no barrier, in a third such run, and in no other. In those three its own O, and its N except on a nitride, are crowded as its other fragments are. No other solid has a surface of its own, so the model can miss the growth of an oxide that ends a real window. The cycles ended sooner only where they repeated exactly, or were very slow to integrate. Any others are marked as still changing if their deposit varied by over 5% plus 0.005 atoms a nm² in the last 30, unless they swing. A swing's mean can depend on the time steps. Bare foreign adatoms that are under 1e-20 a site name no solid, unless the face also holds islands of them, or bare carbon chains.", "crowding": "A fragment's binding weakens as in DFT's layers of it, or of one with the same two or more atoms other than H, and steeply beyond the densest, which a small cell can make too sharp for a large ligand. Any other, and NH3, is raised by the layer's spreading pressure times its van der Waals footprint, and if it's volatile by at most its binding. Any attraction in DFT's layers is left out, unless single atoms gather into islands. A gas with a calculated vapour pressure counts as volatile above 1e-4 Pa, a sharp switch that can itself start or stop the growth. Only this cycle's own layers lend their curves, so another cycle on this face may crowd the same fragment differently. A molecule that may lie on top of the layer takes almost no room, so one that evaporates slowly can pile up past a layer. A metal complex's saddle is raised as its reactants are, and any other by the mean of its two sides. There are no hydrogen bonds between unlike species, so NH3 and H2O are hindered too much. In 5678 of our rev-vdW-DF2 calculations of a fragment or a saddle in a layer of another, made after this rule was chosen, the mean rise was 0.52 eV, and 0.80 eV by this rule, whose mean error was 0.50 eV (77% of the rises' mean size). 40% of those layers were of O, CO, Cl or F, and 75% on pure metals. A full layer can jam, since a step's products need their whole size in it, which can give a false lack of growth. Growth can be very sensitive to those sizes: making one residue 7% smaller cut one cycle's a hundredfold, and giving fragments that differ only in H their own sizes, in place of one, moved some onsets by over 200 K, in several functionals alike. The model also assumes that H crowds only H, that bare metal atoms crowd only each other, that a co-reactant's own O, N, halogen, Si, B, Al or Zn species crowd only each other (but for O beside a halide or oxide precursor), and that all the rest crowd each other. In DFT's layers those groups do crowd each other. The assumption stands in for a real layer's defects and for reactions on top of it, so the groups' amounts can add up to more than a real face holds. One further run has a single group. Where a layer was calculated in two cells, and its lone fragment binds more strongly in the wider one than in the narrower, that gain is left out, as is any smaller repulsion."}, "checks_against_measurements": ["This model missed our pass mark against published processes (70% of each outcome right, and temperatures within 50 K, better than guessing their median and 75% in order). So did an earlier version, whose cases guided its changes. It ran at its own doses, on flat faces, and is fitted to no case, but wasn't built blind to any. Growth counted, self-limited or not, at any temperature that the paper tried, unless one foreign solid stayed favoured. The figures are rev-vdW-DF2's. Its new cases are too few for a pass. Of 6 processes that grew the metal, it grew it in 3, but all of those are just old cases with one more dose. In 6 that grew an oxide or a nitride, it grew no metal, but nothing else either. For 7 precursors, its temperatures of decomposition were a mean 219 K from the published ones (42% of the absolute temperature; +162 K with its sign), or 120 K (23%; +40 K) if their carbon can become graphite, against 85 K for guessing their median. Many of the published ones are only upper bounds, and one is disputed. On the old cases, which are no test of the changes, it grew the metal in 19 of the 24 that did (RPBE in 4, and rev-vdW-DF2 in 2 if every adsorbate crowds every other), and wrongly in 3 of the 11 that didn't. It was off by 78 K (16%; +58 K) in 18 lowest reported temperatures of growth, against 47 K for guessing, and by 267 K (50%; +255 K) in 8 of decomposition, or 126 K (24%; +37 K) with graphite, against 86 K. Temperatures outside 50 to 650 °C count as those ends, and without graphite 9 of the 15 precursors didn't decompose below 650 °C. Most of the processes that grew the metal burn the ligands of Ru, Rh or Ir, and none confirms the model's growth from a chloride, or of a silicide or an aluminide.", "Against the tabulated enthalpies of 26 whole reactions of 12 precursors (halides, carbonyls and RuO₄), for each molecule of precursor, the mean absolute error was 1.57 eV (47% of the mean size) in rev-vdW-DF2, 1.59 (47%) in r²SCAN+rVV10, 1.94 (57%) in optB88-vdW and 1.76 (52%) in RPBE. Every one was too far uphill in every method, so the methods' spread doesn't show this error. VASP repeated three of them in all but RPBE, and was a further 0.05 to 0.36 eV uphill (2% to 13% of the error). In rev-vdW-DF2, 93 differences between them of over 0.3 eV (5.1 on average) were 15% off, and 95% had the right sign. So rev-vdW-DF2 missed our pass mark (0.5 eV and 15%). For 3 that burn two precursors' ligands, the mean absolute error was 5.53 eV (8.9% of the mean size) in rev-vdW-DF2, 4.46 (7.1%) in r²SCAN+rVV10, 5.67 (9.1%) in optB88-vdW and 4.88 (7.8%) in RPBE. So rev-vdW-DF2 missed our pass mark (the same).", "Against 15 barriers of small molecules on Ru, Rh, Ir and NiAl, derived from measurements (three are those of functionals that match molecular beams, one of them RPBE), the mean absolute error was 0.41 eV (46% of the mean size) in rev-vdW-DF2, 0.50 (55%) in r²SCAN+rVV10, 0.35 (39%) in optB88-vdW and 0.16 (18%) in RPBE. On average rev-vdW-DF2 put the 7 from the gas 0.56 eV (77%) too low, the 5 splittings on the surface 0.29 eV (31%) too low and the 3 recombinations 0.28 eV (22%) too high. In rev-vdW-DF2, 29 differences between them of over 0.2 eV (0.87 on average) were 58% off, and 86% had the right sign. So rev-vdW-DF2 missed our pass mark (0.2 eV and 25%, with differences under 50% off and 85% right in sign). RPBE met it. Trends between faces are barely tested. No measured case had a halogen, a precursor or a large ligand, or was on Mo or a silicide.", "Against 9 binding energies of H, O and small molecules on Ru, Rh and Ir, derived from measurements, the mean absolute error was 0.33 eV (29% of the mean size) in rev-vdW-DF2, 0.49 (43%) in r²SCAN+rVV10, 0.33 (29%) in optB88-vdW and 0.29 (25%) in RPBE. In rev-vdW-DF2, all of them were too strong. RPBE's error is mostly that of NH₃ and two alkanes, which it binds too weakly or not at all. In rev-vdW-DF2, 7 differences between them of over 0.2 eV (0.61 on average) were 25% off, and 100% had the right sign. So rev-vdW-DF2 missed our pass mark (0.2 eV and 25%, with differences under 50% off and 85% right in sign). Trends between faces are barely tested. No measured case had a halogen, a precursor or a large ligand, or was on Mo or a compound."], "this_network": {"fragments": 46, "steps": {"with a saddle": 68, "with an estimated top": 4, "left out for want of a value": 1}, "layers": 11, "left_out": ["Mo(CH2CHCH2)2* + H* → Mo(CH2CHCH2)* + CH3CHCH2*"]}, "how_steps_are_given": "Each functional's list is the reaction energy and the barrier (electronic, in eV), and log10 of the rate constant per second at 200, 300 and 400 °C. All are for the bare face, and count from reactants that lie apart, so crowding changes them. A rate is the constant times each reactant's coverage, and a landing's is for one site at its dose's pressure. The bonds and the prefactor are rev-vdW-DF2's, and the prefactor goes with the electronic barrier at 300 °C. The lists of fastest steps rank only scissions, chosen transfers and desorption, and not additions or most other reverse steps, which may be faster.", "cycle": {"simulation": "rev-vdW-DF2's at 400 °C", "outcome": "no growth of Mo, with solid C favoured", "route": "A closed route for one unit of film, which doesn't run at any useful rate. It's pieced together from the commonest steps in any of that simulation's cycles, with a preference for taking up a co-reactant and for ordinary by-products.", "net": {"reaction": "Mo(CH2CHCH2)4(g) + 2 CH3OH(g) → Mo(s) + 4 CH3CHCH2(g) + 2 HCHO(g)", "electronic energy, and free energy at 200, 300 and 400 °C with each gas at 1 bar, in eV": {"rev-vdW-DF2": [0.22, -2.95, -3.55, -4.13], "r²SCAN+rVV10": [0.49, -2.68, -3.28, -3.86], "optB88-vdW": [0.19, -2.98, -3.58, -4.16], "RPBE": [-1.2, -4.37, -4.97, -5.55]}, "agreement": "The functionals agree on the sign at 300 °C, where they differ by up to 1.69 eV, or 44% of its mean size.", "by_other_methods": {"about": "Enthalpy at 298 K, partly from measurement. The gases and the solid's free atoms are in each method, in Gaussians, with rev-vdW-DF2's vibrations. The atoms condense by their elements' measured enthalpies of sublimation (CRC Handbook, 2000), and a compound forms from its elements in rev-vdW-DF2. It has no spin–orbit coupling, whose lowering of a heavy atom would put deposition further downhill. No rate or simulation uses it. Against the tabulated enthalpies of 12 reductions of gaseous halides and oxides by H₂, the mean absolute error was 0.46 eV (20% of the mean size) in ωB97M-V, 0.55 (23%) in ωB97M(2) and 0.35 (15%) in CCSD(T). So ωB97M-V missed our pass mark (0.5 eV and 15%). On the 26 reactions by which the slabs' methods were checked, the mean absolute error was 0.72 eV (21% of the mean size) in ωB97M-V, 0.85 (25%) in ωB97M(2) and 0.32 (9.4%) in CCSD(T). On the 3 that burn ligands, the mean absolute error was 1.68 eV (2.7% of the mean size) in ωB97M-V, 1.68 (2.7%) in ωB97M(2) and 0.32 (2.1%) in CCSD(T) (on the 1 that gave a value). No scored case had Rh or Ir.", "enthalpy_at_25_°C_eV": {"CCSD(T)": -0.62, "ωB97M-V": -1.13, "ωB97M(2)": -0.3}}}, "doses": [{"dose": "Mo(CH2CHCH2)4", "sum": "Mo(CH2CHCH2)4(g) + 4 H* → Mo(s) + 4 CH3CHCH2(g)", "steps": [{"step": "Mo(CH2CHCH2)4(g) → Mo(CH2CHCH2)4*", "rev-vdW-DF2": [-2.42, 0.0, 3.7, 3.7, 3.6], "r²SCAN+rVV10": [-2.95, 0.0, 3.7, 3.7, 3.6], "optB88-vdW": [-2.16, 0.0, 3.7, 3.7, 3.6], "RPBE": [-0.26, 0.0, 3.7, 3.7, 3.6]}, {"step": "Mo(CH2CHCH2)4* → Mo(CH2CHCH2)3* + CH2CHCH2*", "rev-vdW-DF2": [-4.38, 0.66, 5.3, 6.6, 7.6], "r²SCAN+rVV10": [-4.62, 0.64, 5.5, 6.8, 7.8], "optB88-vdW": [-4.08, 0.55, 6.5, 7.6, 8.4], "RPBE": [-3.48, 0.44, 7.7, 8.6, 9.3], "bonds_at_the_saddle": "Mo–C 2.67 Å", "log10_prefactor": 12.5}, {"step": "Mo(CH2CHCH2)3* → Mo(CH2CHCH2)2* + CH2CHCH2*", "rev-vdW-DF2": [-1.26, 0.07, 12.2, 12.3, 12.4], "r²SCAN+rVV10": [-1.43, 0.07, 12.2, 12.3, 12.4], "optB88-vdW": [-1.13, 0.08, 12.1, 12.2, 12.3], "RPBE": [-1.07, 0.09, 12.0, 12.1, 12.2], "bonds_at_the_saddle": "Mo–C 2.65 Å", "log10_prefactor": 12.9}, {"step": "Mo(CH2CHCH2)2* → Mo(CH2CHCH2)* + CH2CHCH2*", "rev-vdW-DF2": [0.3, 1.01, 2.2, 4.2, 5.5], "r²SCAN+rVV10": [0.34, 1.11, 1.1, 3.3, 4.8], "optB88-vdW": [0.26, 0.89, 3.5, 5.2, 6.4], "RPBE": [0.18, 0.85, 3.9, 5.6, 6.7], "bonds_at_the_saddle": "Mo–C 3.08 Å", "log10_prefactor": 13.1}, {"step": "Mo(CH2CHCH2)* → Mo* + CH2CHCH2*", "rev-vdW-DF2": [-0.13, 0.54, 6.8, 7.8, 8.5], "r²SCAN+rVV10": [-0.14, 0.53, 6.8, 7.8, 8.5], "optB88-vdW": [-0.15, 0.51, 7.0, 8.0, 8.6], "RPBE": [-0.2, 0.51, 7.0, 8.0, 8.6], "bonds_at_the_saddle": "Mo–C 3.01 Å", "log10_prefactor": 12.5}, {"step": "CH2CHCH2* + H* → CH3CHCH2*", "times": "4", "rev-vdW-DF2": [0.69, 1.01, 2.5, 4.4, 5.8], "r²SCAN+rVV10": [0.79, 1.11, 1.4, 3.6, 5.1], "optB88-vdW": [0.61, 0.99, 2.8, 4.7, 6.0], "RPBE": [0.48, 0.92, 3.5, 5.3, 6.5], "bonds_at_the_saddle": "C–H 1.54 Å", "log10_prefactor": 13.3}, {"step": "CH3CHCH2* → CH3CHCH2(g)", "times": "4", "rev-vdW-DF2": [1.74, 1.74, -0.9, 2.4, 4.6], "r²SCAN+rVV10": [1.98, 1.98, -3.4, 0.3, 2.8], "optB88-vdW": [1.62, 1.62, 0.3, 3.4, 5.5], "RPBE": [0.72, 0.72, 10.0, 11.3, 12.2], "log10_prefactor": 17.6}, {"step": "Mo* → Mo(s)", "reaction_energy_eV": {"rev-vdW-DF2": -1.12, "r²SCAN+rVV10": -1.18, "optB88-vdW": -1.03, "RPBE": -0.99}}]}, {"dose": "CH3OH", "sum": "2 CH3OH(g) → 2 HCHO(g) + 4 H*", "steps": [{"step": "CH3OH(g) → CH3OH*", "times": "2", "rev-vdW-DF2": [-0.84, 0.0, 5.2, 5.1, 5.1], "r²SCAN+rVV10": [-0.96, 0.0, 5.2, 5.1, 5.1], "optB88-vdW": [-0.87, 0.0, 5.2, 5.1, 5.1], "RPBE": [-0.27, 0.0, 4.4, 4.1, 4.0]}, {"step": "CH3OH* → CH3O* + H*", "times": "2", "rev-vdW-DF2": [-1.57, 0.25, 11.6, 11.7, 11.9], "r²SCAN+rVV10": [-1.69, 0.25, 11.5, 11.7, 11.8], "optB88-vdW": [-1.58, 0.28, 11.2, 11.4, 11.6], "RPBE": [-1.29, 0.41, 9.8, 10.3, 10.6], "bonds_at_the_saddle": "O–H 1.18 Å", "log10_prefactor": 13.9}, {"step": "CH3O* → HCHO* + H*", "times": "2", "rev-vdW-DF2": [-0.23, 0.88, 5.1, 6.4, 7.4], "r²SCAN+rVV10": [-0.32, 0.88, 5.0, 6.3, 7.3], "optB88-vdW": [-0.11, 0.96, 4.1, 5.7, 6.7], "RPBE": [-0.08, 0.97, 4.0, 5.6, 6.6], "bonds_at_the_saddle": "C–H 1.55 Å", "log10_prefactor": 14.1}, {"step": "HCHO* → HCHO(g)", "times": "2", "rev-vdW-DF2": [2.39, 2.39, -7.8, -3.4, -0.4], "r²SCAN+rVV10": [2.68, 2.68, -10.8, -5.9, -2.5], "optB88-vdW": [2.33, 2.33, -7.1, -2.9, 0.0], "RPBE": [1.57, 1.57, 1.0, 3.8, 5.8], "log10_prefactor": 17.6}]}]}, "competing_reactions": {"fastest_steps_of_each_reactant_and_ligand": {"Mo(CH2CHCH2)4*": [{"step": "Mo(CH2CHCH2)4* → Mo(CH2CHCH2)3(CH2CHCH)* + H*", "rev-vdW-DF2": [-4.42, 0.53, 7.9, 8.7, 9.4], "r²SCAN+rVV10": [-4.67, 0.66, 6.5, 7.6, 8.4], "optB88-vdW": [-4.1, 0.61, 7.1, 8.1, 8.8], "RPBE": [-3.17, 0.92, 3.7, 5.3, 6.4], "bonds_at_the_saddle": "C–H 1.31 Å", "log10_prefactor": 13.4}, {"step": "Mo(CH2CHCH2)4* → Mo(CH2CHCH2)3* + CH2CHCH2*", "values": "as above"}, {"step": "Mo(CH2CHCH2)4* + H* → Mo(CH2CHCH2)3* + CH3CHCH2*", "note": "Its top isn't a converged saddle, but is held where a learned potential's was. In DFT further bonds parted beyond its top.", "rev-vdW-DF2": [-3.68, -3.5, -0.4, 1.8], "r²SCAN+rVV10": [-3.83, 1.67, -4.3, -1.0, 1.3], "optB88-vdW": [-3.47, 1.55, -3.0, 0.0, 2.2], "RPBE": [-3.0, 1.36, -1.0, 1.7, 3.6], "log10_prefactor": 13.7}, {"step": "Mo(CH2CHCH2)4* → Mo(CH2CHCH2)4(g)", "rev-vdW-DF2": [2.42, 2.42, -12.2, -7.2, -3.6], "r²SCAN+rVV10": [2.95, 2.95, -17.9, -11.8, -7.6], "optB88-vdW": [2.16, 2.16, -9.5, -4.9, -1.7], "RPBE": [0.26, 0.26, 10.7, 11.8, 12.5], "log10_prefactor": 14.1}], "CH3OH*": [{"step": "CH3OH* → CH3O* + H*", "values": "as above"}, {"step": "CH3OH* → CH3OH(g)", "rev-vdW-DF2": [0.84, 0.84, 7.7, 9.1, 10.0], "r²SCAN+rVV10": [0.96, 0.96, 6.4, 8.0, 9.1], "optB88-vdW": [0.87, 0.87, 7.4, 8.8, 9.8], "RPBE": [0.27, 0.27, 13.0, 13.1, 13.1], "log10_prefactor": 16.5}, {"step": "CH3OH* → CH2OH* + H*", "rev-vdW-DF2": [-0.56, 0.69, 6.2, 7.2, 7.9], "r²SCAN+rVV10": [-0.66, 0.72, 6.0, 7.0, 7.7], "optB88-vdW": [-0.47, 0.78, 5.3, 6.4, 7.3], "RPBE": [-0.26, 0.91, 3.9, 5.3, 6.3], "bonds_at_the_saddle": "C–H 1.48 Å", "log10_prefactor": 13.3}], "CH2CHCH2*": [{"step": "CH2CHCH2* → CH2CHCH* + H*", "rev-vdW-DF2": [-0.37, 0.53, 9.2, 10.0, 10.6], "r²SCAN+rVV10": [-0.41, 0.58, 8.7, 9.6, 10.3], "optB88-vdW": [-0.37, 0.54, 9.1, 9.9, 10.5], "RPBE": [-0.35, 0.57, 8.9, 9.7, 10.4], "bonds_at_the_saddle": "C–H 1.76 Å", "log10_prefactor": 14.7}]}, "the_precursor_alone": {"about": "One dose and purge of the precursor on the clean face at 400 °C, in rev-vdW-DF2's simulation.", "gases_given_off_less_taken_up_per_nm2": {"H2(g)": 12, "Mo(CH2CHCH2)4(g)": -1.2}, "left_on_each_nm2": {"C2*": 6.6, "C*": 0.89}, "one_of_its_routes": "Mo(CH2CHCH2)4(g) → Mo(s) + 10 H2(g) + 6 C2*", "steps": [{"step": "Mo(CH2CHCH2)4(g) → Mo(CH2CHCH2)4*", "values": "as above"}, {"step": "Mo(CH2CHCH2)4* → Mo(CH2CHCH2)3(CH2CHCH)* + H*", "values": "as above"}, {"step": "Mo(CH2CHCH2)3(CH2CHCH)* → Mo(CH2CHCH2)3* + CH2CHCH*", "note": "Its top isn't a converged saddle, but is held where a learned potential's was.", "rev-vdW-DF2": [-0.34, 1.57, -2.0, 0.9, 3.0], "r²SCAN+rVV10": [-0.36, 1.68, -3.2, 0.0, 2.2], "optB88-vdW": [-0.35, 1.44, -0.6, 2.1, 4.0], "RPBE": [-0.66, 1.12, 2.8, 4.9, 6.4], "log10_prefactor": 14.7}, {"step": "Mo(CH2CHCH2)3* → Mo(CH2CHCH2)2* + CH2CHCH2*", "values": "as above"}, {"step": "Mo(CH2CHCH2)2* → Mo(CH2CHCH2)(CH2CHCH)* + H*", "rev-vdW-DF2": [-0.03, 0.62, 7.9, 8.9, 9.6], "r²SCAN+rVV10": [-0.04, 0.68, 7.3, 8.4, 9.1], "optB88-vdW": [-0.09, 0.65, 7.6, 8.7, 9.4], "RPBE": [-0.26, 0.66, 7.5, 8.6, 9.3], "bonds_at_the_saddle": "C–H 1.68 Å", "log10_prefactor": 14.3}, {"step": "Mo(CH2CHCH2)(CH2CHCH)* → Mo(CH2CHCH2)* + CH2CHCH*", "rev-vdW-DF2": [-0.05, 0.9, 3.7, 5.3, 6.4], "r²SCAN+rVV10": [-0.03, 0.95, 3.2, 4.9, 6.1], "optB88-vdW": [-0.02, 0.9, 3.7, 5.3, 6.4], "RPBE": [0.09, 1.02, 2.5, 4.3, 5.6], "bonds_at_the_saddle": "Mo–C 3.18 Å", "log10_prefactor": 13.2}, {"step": "Mo(CH2CHCH2)* → Mo* + CH2CHCH2*", "values": "as above"}, {"step": "CH2CHCH2* → CH2CHCH* + H*", "times": "2", "values": "as above"}, {"step": "CH2CHCH* → CHCHCH* + H*", "times": "4", "rev-vdW-DF2": [-0.43, 0.39, 10.3, 10.8, 11.2], "r²SCAN+rVV10": [-0.51, 0.4, 10.2, 10.7, 11.1], "optB88-vdW": [-0.37, 0.41, 10.0, 10.6, 11.0], "RPBE": [-0.35, 0.4, 10.1, 10.7, 11.1], "bonds_at_the_saddle": "C–H 1.53 Å", "log10_prefactor": 14.2}, {"step": "CHCHCH* → C2H2* + CH*", "times": "4", "rev-vdW-DF2": [-1.16, 0.17, 11.2, 11.5, 11.7], "r²SCAN+rVV10": [-1.32, 0.15, 11.5, 11.8, 11.9], "optB88-vdW": [-1.18, 0.18, 11.1, 11.5, 11.7], "RPBE": [-1.22, 0.16, 11.4, 11.6, 11.9], "bonds_at_the_saddle": "C–C 1.84 Å", "log10_prefactor": 13.1}, {"step": "C2H2* → CHC* + H*", "times": "4", "rev-vdW-DF2": [-0.03, 1.07, 3.5, 5.3, 6.5], "r²SCAN+rVV10": [-0.08, 1.12, 3.0, 4.8, 6.1], "optB88-vdW": [-0.01, 1.1, 3.2, 5.0, 6.3], "RPBE": [0.01, 1.12, 3.0, 4.9, 6.2], "bonds_at_the_saddle": "C–H 1.69 Å", "log10_prefactor": 14.7}, {"step": "CHC* → C2* + H*", "times": "4", "rev-vdW-DF2": [-0.15, 1.0, 3.8, 5.5, 6.6], "r²SCAN+rVV10": [-0.21, 1.02, 3.6, 5.3, 6.5], "optB88-vdW": [-0.14, 1.05, 3.3, 5.1, 6.3], "RPBE": [-0.1, 1.05, 3.3, 5.0, 6.3], "bonds_at_the_saddle": "C–H 1.39 Å", "log10_prefactor": 14.3}, {"step": "CH* → C* + H*", "times": "4", "rev-vdW-DF2": [-0.01, 1.11, 2.3, 4.2, 5.5], "r²SCAN+rVV10": [-0.03, 1.18, 1.5, 3.5, 4.9], "optB88-vdW": [0.04, 1.17, 3.6, 5.0], "RPBE": [0.16, 1.24, 0.9, 3.0, 4.5], "bonds_at_the_saddle": "C–H 1.53 Å", "log10_prefactor": 13.9}, {"step": "2 C* → C2*", "times": "2", "rev-vdW-DF2": [-0.13, 1.65, -4.3, -1.3, 0.9], "r²SCAN+rVV10": [-0.1, 1.72, -5.0, -1.9, 0.4], "optB88-vdW": [-0.21, 1.57, -3.5, -0.6, 1.4], "RPBE": [-0.35, 1.39, -1.5, 1.1, 2.8], "bonds_at_the_saddle": "C–C 2.06 Å", "log10_prefactor": 13.2}, {"step": "2 H* → H2*, with no saddle by assumption", "times": "10", "note": "Many starts of H2* fell apart as they relaxed on the learned potential PET-MAD, so the simulation lets it split and rejoin with no saddle, beside any path that has one. DFT didn't test that.", "reaction_energy_eV": {"rev-vdW-DF2": 1.01, "r²SCAN+rVV10": 1.13, "optB88-vdW": 0.99, "RPBE": 0.95}}, {"step": "H2* → H2(g)", "times": "10", "rev-vdW-DF2": [0.4, 0.4, 10.5, 11.1, 11.6], "r²SCAN+rVV10": [0.49, 0.49, 9.5, 10.3, 10.9], "optB88-vdW": [0.35, 0.35, 11.0, 11.6, 11.9], "RPBE": [0.21, 0.21, 12.6, 12.8, 13.0], "log10_prefactor": 14.7}, {"step": "Mo* → Mo(s)", "values": "as above"}]}, "by_thermodynamics": {"about": "Each reactant's most favourable overall reaction by itself or with the film, whatever its rate, among the calculated solids and this network's gases, by rev-vdW-DF2's free energy at 300 °C.", "Mo(CH2CHCH2)4": {"reaction": "23 Mo(s) + Mo(CH2CHCH2)4(g) → 12 Mo2C(s) + 10 H2(g)", "electronic energy, and free energy at 200, 300 and 400 °C with each gas at 1 bar, in eV": {"rev-vdW-DF2": [-7.78, -15.34, -16.41, -17.52], "r²SCAN+rVV10": [-6.24, -13.8, -14.87, -15.99], "optB88-vdW": [-7.06, -14.62, -15.69, -16.8], "RPBE": [-4.87, -12.42, -13.49, -14.61]}, "agreement": "The functionals agree on the sign at 300 °C, where they differ by up to 2.92 eV, or 19% of its mean size."}, "CH3OH": {"reaction": "5/2 Mo(s) + CH3OH(g) → Mo2C(s) + 1/2 MoO2(s) + 2 H2(g)", "electronic energy, and free energy at 200, 300 and 400 °C with each gas at 1 bar, in eV": {"rev-vdW-DF2": [-1.41, -2.13, -2.19, -2.26], "r²SCAN+rVV10": [-1.32, -2.03, -2.09, -2.16], "optB88-vdW": [-1.53, -2.25, -2.31, -2.38], "RPBE": [-0.63, -1.35, -1.41, -1.48]}, "agreement": "The functionals agree on the sign at 300 °C, where they differ by up to 0.90 eV, or 45% of its mean size."}}, "decomposition_in_the_gas": {"method": "Single points in Gaussian bases in our DFT code, on PBE0-D3(BJ) structures, for the single steps that a search with the learned potential OrbMol-v2 found likeliest. Saddles have transition-state theory's rates, and bonds that break without one a ceiling, from rejoining at every collision. The rates are for 10 Pa of the vapour in 100 Pa of N2, and are forward ones alone, so less is lost where the products rejoin. Surfaces, chains and routes of several steps aren't counted, and can be far faster. Against 5 measured rates of silanes' and aluminium alkyls' eliminations at high pressure, the rates were off by a mean factor of 18.1 in ωB97M-V, 19.8 in PBE0-D3(BJ) and 86.0 in r²SCAN-D4. As free-energy barriers, in ωB97M-V, 8 differences between them of over 0.2 eV (0.68 on average) were 29% off, and 100% had the right sign. So ωB97M-V missed our pass mark (tenfold, with differences under 50% off and 85% right in sign). No transition metal's rate was checked, nor the slowing at low pressure. These rates aren't in the simulation.", "Mo(CH2CHCH2)4": {"fastest_at_400_°C": "Mo(CH2CHCH2)4 → Mo(CH2CHCH2)3 + CH2CHCH2", "doubts": ["Some of these results are doubtful; see the notes after them."], "log10 of a ceiling on the calculated channels' forward rate per second at 200, 300 and 400 °C": {"ωB97M-V": [0.5, 4.2, 6.1], "PBE0-D3(BJ)": [1.8, 5.1, 6.3], "r²SCAN-D4": [3.1, 5.7, 6.5], "ωB97M(2)": [-4.4, 0.2, 3.4], "CCSD(T)": [-3.0, 1.3, 4.3]}, "notes_on_the_results": {"doubts": ["ωB97M-V's energy of Mo(CH2CHCH2)4 → Mo(CH2CHCH2)3 + CH2CHCH2 is 32 kJ/mol below CCSD(T)'s 255 (both electronic), so the main value is unsure.", "The energy of Mo(CH2CHCH2)4 → Mo(CH2CHCH2)3 + CH2CHCH2 by ωB97M(2) lies 44 kJ/mol outside the other functionals' 199 to 223 (all electronic). Either side may be wrong."]}}, "CH3OH": {"fastest_at_400_°C": "CH3OH → CH3 + OH", "log10 of a ceiling on the calculated channels' forward rate per second at 200, 300 and 400 °C": {"ωB97M-V": [-27.2, -20.1, -15.0], "PBE0-D3(BJ)": [-26.3, -19.3, -14.4], "r²SCAN-D4": [-24.5, -17.9, -13.2], "ωB97M(2)": [-27.5, -20.3, -15.2], "CCSD(T)": [-26.8, -19.7, -14.8]}}}}, "simulated_growth": {"about": "Simulated every 25 °C. Growth is the metal's atoms a nm² in the last cycle, and counts from 0.15. It's unlimited, as in chemical vapour deposition, if it's over 30 or if a dose of the precursor by itself still deposits over a quarter as much after 200 to 1,900 s of it, on the shared steps, which lack any traps or routes that this cycle's add. That deposit may then still be changing, by tenfold or more. What one reactant deposits otherwise is named at about that share, and etching is a net loss of the metal. Such rates assume an endless supply of gas. Self-limited growth needn't be saturated, since the cycle may clear the residues that stop a reactant by itself. A window is where growth is self-limited, the metal's share of the deposit is within 9 at.% of the film's, the precursor doesn't go on depositing with its residues, and no foreign solid is named. One is named only if it's favoured at the end of every dose (in unlimited growth, of the precursor's), among the elements and the incomplete set of compounds, nearly all binary, that were calculated. The face also has to hold over one atom a nm² of each of its foreign elements, even if only in whole ligands, so a solid may be favoured within a window too. Of several, the one that gains most for each of its atoms is named, though another may be more stable. All four functionals put every checked deposition from a halide, a carbonyl or RuO4 too far uphill, by about half of its enthalpy's mean size, so a lack of growth, or etching, may be false even where they agree.", "doubt": "As the precursor lands, a ligand already lets go of much of its hold on the metal, so its binding includes that, and its first barriers aren't those of the whole molecule. Whether a search finds such a form is partly chance, and can make similar precursors' binding differ by over 2 eV. The precursor's carbon has no sink in the model's main runs, so any that stays shuts the face, and limits the growth by assumption. A lack of deposition by the precursor alone, or a window's upper end, is therefore no sign that it's stable. In the other limit, if its carbon can also become graphite with no barrier, which may be too easy, the precursor alone first goes on depositing at 225 °C in rev-vdW-DF2. Only bare C atoms and chains become graphite, so any other fragments can jam the face, and delay that by over 100 K. Near or below the simulated amounts of C*, DFT's layers rebuild the face or react, so their saturation is unsure, and a real face may go on reacting.", "rev-vdW-DF2": {"outcomes": {"50 to 650 °C": "no growth of Mo, with solid C favoured"}, "°C": [100, 150, 200, 250, 300, 350, 400], "Mo in a cycle": [0, 0, 0, 0, 0, 0, 0], "Mo from the precursor alone, with no sink for its carbon": [0, 0, 0, 0, 0, 0, 0], "Mo from the precursor alone, if its residues can form solids, and its carbon graphite, with no barrier": [0, 0, 0.084, 1.9, 22, 280, 2600], "C left in broken ligands by its first dose": [3.5, 3.6, 4.3, 13, 14, 14, 14], "at_400_°C_where_the_cycles_give_no_growth": {"left_on_each_nm2": {"C2*": 6.7, "C*": 0.86, "O*": 0.18}}}, "r²SCAN+rVV10": {"outcomes": {"50 to 650 °C": "no growth of Mo, with solid C favoured"}, "°C": [100, 150, 200, 250, 300, 350, 400], "Mo in a cycle": [0, 0, 0, 0, 0, 0, 0], "Mo from the precursor alone, with no sink for its carbon": [0, 0, 0.027, 0, 0, 0, 0], "Mo from the precursor alone, if its residues can form solids, and its carbon graphite, with no barrier": [0, 0, 0.06, 0.4, 4.0, 46, 490], "C left in broken ligands by its first dose": [3.8, 4.1, 4.9, 7.4, 14, 14, 14], "at_400_°C_where_the_cycles_give_no_growth": {"left_on_each_nm2": {"C2*": 7.0, "C*": 0.39, "O*": 0.15}}}, "optB88-vdW": {"outcomes": {"50 to 650 °C": "no growth of Mo, with solid C favoured"}, "°C": [100, 150, 200, 250, 300, 350, 400], "Mo in a cycle": [0, 0, 0, 0, 0, 0, 0], "Mo from the precursor alone, with no sink for its carbon": [0.0094, 0, 0, 0, 0, 0, 0], "Mo from the precursor alone, if its residues can form solids, and its carbon graphite, with no barrier": [0.022, 0.072, 1.7, 22, 380, 4200, 31000], "C left in broken ligands by its first dose": [4.6, 5.9, 12, 13, 14, 14, 14], "at_400_°C_where_the_cycles_give_no_growth": {"left_on_each_nm2": {"C2*": 6.6, "C*": 1.0, "O*": 0.39}}}, "RPBE": {"outcomes": {"50 to 625 °C": "no growth of Mo, with solid C favoured", "650 °C": "no growth of Mo, with solid Mo2C favoured"}, "°C": [100, 150, 200, 250, 300, 350, 400], "Mo in a cycle": [0, 0, 0, 0, 0, 0, 0], "Mo from the precursor alone, with no sink for its carbon": [0, 0, 0, 0, 0, 0, 0], "Mo from the precursor alone, if its residues can form solids, and its carbon graphite, with no barrier": [0.081, 0.13, 0.21, 0.32, 0.45, 0.63, 0.85], "C left in broken ligands by its first dose": [7.8, 7.1, 7.8, 9.0, 11, 11, 11], "at_400_°C_where_the_cycles_give_no_growth": {"left_on_each_nm2": {"C2*": 5.9, "O*": 1.5, "C*": 0.95}}}, "rev-vdW-DF2, if every adsorbate crowds every other": {"50 to 100 °C": "no growth of Mo, with solid MoC favoured", "125 to 650 °C": "no growth of Mo, with solid C favoured"}}, "one_simulated_cycle": {"about": "Cycle 100 of rev-vdW-DF2's simulation at 400 °C, on each nm². Only the largest amounts are given.", "doses": [{"dose": "Mo(CH2CHCH2)4", "gases_given_off_less_taken_up": {}, "left_after_its_purge": {"C2*": 6.7, "C*": 0.86, "O*": 0.18}}, {"dose": "CH3OH", "gases_given_off_less_taken_up": {"H2(g)": 0.018, "CH3OH(g)": -0.018, "HCHO(g)": 0.017}, "left_after_its_purge": {"C2*": 6.7, "C*": 0.86, "O*": 0.18}}]}, "simulated_window_up_to_400_°C": {"rev-vdW-DF2": "none", "r²SCAN+rVV10": "none", "optB88-vdW": "none", "RPBE": "none", "agreement": "No functional has one.", "rev-vdW-DF2, if every adsorbate crowds every other": "none", "rev-vdW-DF2, if the steps whose tops weren't found have no barrier": "none"}}